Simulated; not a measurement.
{"material": "amorphous Nb₀.₇Tm₀.₃O₂.₂ on Si", "family": "amorphous insulators on silicon, germanium and other cubic channels", "design": {"channel": "Si", "host": "Nb", "guest": "Tm", "share": 0.3, "nitrogen": 0}, "what": "one cell of amorphous Nb₀.₇Tm₀.₃O₂.₂", "formula": "Nb21Tm9O66", "method": "Quenched from the melt with the learned potential PET-MAD, which also gave the vibrations, and relaxed with its cell in r²SCAN (our DFT code). The gap with vibrations is from one snapshot, so its difference from the gap at rest is noisy. A gap is at Γ. It passes over one filled level for every 20 anions, and up to as many empty ones that are spread over fewer than ten atoms. The number of empty levels that are passed over is 0 in r²SCAN, 0 in HSE06, and in dielectric-dependent PBE0 0 at rest and 2 in the snapshot. So those four gaps may not all end on the same level. With no empty level passed over in each, and the same filled ones, the gaps would be 3.42, 4.45, 5.21 and 4.92 eV. Our DFT code is version 0.2.0, and VASP is version 6.6.1, in our patched build r10. PET-MAD gives forces in two ways, as the gradient of its energy and by a quicker direct prediction, which needn't agree with it. This cell was quenched with the gradient, and the glasses in the method's own check against measurements with the direct forces. The optical permittivity is from r²SCAN in VASP.", "check_against_measurements": {"summary": "This method failed its check, against internal photoemission from one group on 12 channels and photoemission from seven groups on silicon. Between channels, a change in the insulator's conduction edge over the channel's valence edge was 0.68 eV off (root mean square), where 0.5 was allowed and predicting no change gives 0.70. A change of insulator was 0.69 eV off for electrons, against 0.64, and 0.87 for holes, against 0.92. Without silica, both were about twice as far off as predicting no change. Against internal photoemission, the conduction edges of insulators other than silica lay 0.5 eV too low on silicon, on average, and 0.5 eV too high on germanium. Barriers for holes were 0.7 eV too high on average, and Al₂O₃'s and HfO₂'s on silicon 0.9 to 2.3 eV too high. Nine of the alloy channels weren't compared, SiGe among them. The channel's gap, which the barrier for electrons subtracts, is unchecked, as are the density, the permittivity and the bonds.", "properties": {}}, "known_limit": "Where our DFT code holds a lanthanide's 4f shell in the core, it uses pslibrary's PAW files with an added f projector. That projector was set by agreement with VASP, so a repeat in VASP isn't wholly independent.", "caveats": ["The learned potential treated Tm as Lu. DFT has Tm with its 4f shell in the core, so the edges leave out any 4f levels.", "By our own rule, a cell is partly crystallised if its cations' strongest Bragg peak is over half a perfect crystal's. Glassy ones have 0.15 to 0.4 of it, and some lie between.", "The hybrid's gaps of these glasses can miss those of real films by about 2 eV either way. Silica's is 9.9 eV against a measured 8.9 (Afanas'ev and Stesmans, 2000)."], "quench_ps": 14.1, "partly_crystallised": false, "density_g_cm3": 5.245, "optical_permittivity_zz": 4.025, "gap_ev": {"r2scan": 3.419, "hse06": 4.454, "dielectric_dependent_pbe0": 5.207, "dielectric_dependent_pbe0_with_vibrations": null}, "cations": {"Nb": {"anions_around": 5.429, "median_bond_angstrom": 1.939}, "Tm": {"anions_around": 6.667, "median_bond_angstrom": 2.254}}, "largest_force_left_ev_angstrom": 0.109, "structure_from_learned_potential": {"lattice_angstrom": [[11.423, 0.0, 0.0], [0.0, 11.423, 0.0], [0.0, 0.0, 11.423]], "sites_fractional": [["O", 0.092, 0.6755, 0.027], ["Tm", 0.1844, 0.6529, 0.6067], ["O", 0.0441, 0.1409, 0.9853], ["O", 0.8315, 0.6239, 0.2277], ["Nb", 0.8524, 0.8238, 0.6136], ["Nb", 0.5999, 0.0444, 0.1581], ["O", 0.272, 0.2393, 0.6033], ["O", 0.4265, 0.3809, 0.1336], ["O", 0.6109, 0.8778, 0.8227], ["O", 0.3917, 0.378, 0.3871], ["Nb", 0.3004, 0.0623, 0.2818], ["O", 0.7963, 0.9839, 0.6089], ["Tm", 0.0615, 0.9043, 0.3908], ["O", 0.7361, 0.952, 0.1407], ["O", 0.7789, 0.1989, 0.6691], ["Nb", 0.4798, 0.47, 0.0159], ["Nb", 0.1428, 0.1466, 0.6003], ["O", 0.4347, 0.5944, 0.2839], ["Nb", 0.2343, 0.9075, 0.8], ["O", 0.3674, 0.5837, 1.0], ["O", 0.2972, 0.7989, 0.9341], ["Nb", 0.9169, 0.268, 0.7305], ["O", 0.8308, 0.8038, 0.7778], ["O", 0.6276, 0.5495, 0.0137], ["O", 0.0307, 0.0432, 0.2182], ["O", 0.6221, 0.198, 0.4871], ["O", 0.8676, 0.4084, 0.6227], ["O", 0.2198, 0.9791, 0.0766], ["O", 0.3303, 0.6108, 0.48], ["O", 0.5748, 0.6668, 0.4711], ["Nb", 0.0286, 0.2025, 0.2847], ["O", 0.2624, 0.7913, 0.7015], ["O", 0.2098, 0.5758, 0.2498], ["O", 0.0896, 0.9047, 0.8814], ["O", 0.485, 0.43, 0.5937], ["O", 0.9852, 0.2811, 0.1587], ["O", 0.7936, 0.7152, 0.025], ["O", 0.8579, 0.4544, 0.3916], ["O", 0.6806, 0.7689, 0.2798], ["Nb", 0.2148, 0.5974, 0.0843], ["Nb", 0.2995, 0.7163, 0.3453], ["Nb", 0.5342, 0.0075, 0.8676], ["O", 0.0367, 0.1505, 0.7376], ["O", 0.6445, 0.1793, 0.222], ["O", 0.896, 0.2242, 0.3751], ["Tm", 0.265, 0.3844, 0.2513], ["O", 0.4156, 0.0364, 0.1657], ["Nb", 0.9866, 0.4033, 0.4746], ["Tm", 0.6792, 0.7073, 0.8676], ["O", 0.3126, 0.7513, 0.1647], ["O", 0.0004, 0.8555, 0.5639], ["O", 0.0252, 0.2714, 0.5696], ["O", 0.63, 0.4615, 0.3911], ["O", 0.7362, 0.4021, 0.1735], ["O", 0.7491, 0.8081, 0.48], ["Tm", 0.435, 0.2555, 0.5138], ["Nb", 0.6695, 0.0908, 0.6043], ["O", 0.2326, 0.9168, 0.3101], ["O", 0.4621, 0.3929, 0.8702], ["O", 0.5785, 0.9651, 0.3057], ["Nb", 0.4827, 0.5304, 0.4213], ["O", 0.5125, 0.8881, 0.0307], ["O", 0.3796, 0.1107, 0.4078], ["O", 0.2117, 0.0141, 0.6744], ["O", 0.0411, 0.6606, 0.7495], ["O", 0.1628, 0.7449, 0.4315], ["Nb", 0.5875, 0.8449, 0.4167], ["O", 0.5793, 0.9544, 0.538], ["O", 0.1105, 0.0873, 0.4449], ["O", 0.9195, 0.4885, 0.0272], ["O", 0.3683, 0.999, 0.8657], ["O", 0.5592, 0.1045, 0.7295], ["O", 0.5924, 0.0979, 0.9894], ["Tm", 0.7268, 0.3079, 0.3364], ["O", 0.8191, 0.5819, 0.8264], ["Nb", 0.4421, 0.4983, 0.7362], ["O", 0.4208, 0.8141, 0.391], ["Tm", 0.963, 0.7542, 0.9104], ["O", 0.1794, 0.4392, 0.0654], ["O", 0.0554, 0.5272, 0.5489], ["O", 0.1011, 0.3532, 0.3584], ["O", 0.2935, 0.544, 0.7205], ["Nb", 0.7865, 0.5317, 0.099], ["Nb", 0.8107, 0.8058, 0.1783], ["Tm", 0.016, 0.339, 0.9796], ["Nb", 0.3536, 0.8736, 0.0613], ["O", 0.9251, 0.8331, 0.2861], ["Nb", 0.0572, 0.0015, 0.0511], ["O", 0.2151, 0.1986, 0.2372], ["O", 0.5395, 0.6176, 0.7769], ["O", 0.8715, 0.2673, 0.882], ["O", 0.9376, 0.8857, 0.0502], ["Nb", 0.9267, 0.5445, 0.7144], ["O", 0.0118, 0.4137, 0.7915], ["Tm", 0.7556, 0.6195, 0.4132], ["O", 0.8475, 0.6458, 0.5872]]}, "structure_after_r2scan": {"lattice_angstrom": [[11.575, -0.251, 0.252], [-0.251, 11.055, 0.151], [0.252, 0.151, 11.216]], "sites_fractional": [["O", 0.0877, 0.7054, 0.0503], ["Tm", 0.184, 0.634, 0.6148], ["O", 0.0636, 0.1461, 0.9838], ["O", 0.8226, 0.6256, 0.2212], ["Nb", 0.8491, 0.8351, 0.6086], ["Nb", 0.6058, 0.0561, 0.1518], ["O", 0.246, 0.2464, 0.6053], ["O", 0.405, 0.3488, 0.1346], ["O", 0.6374, 0.9394, 0.7765], ["O", 0.405, 0.353, 0.4055], ["Nb", 0.3277, 0.0629, 0.2884], ["O", 0.8036, 0.0052, 0.5743], ["Tm", 0.0634, 0.8981, 0.3811], ["O", 0.7356, 0.964, 0.1326], ["O", 0.7452, 0.1814, 0.7201], ["Nb", 0.4777, 0.451, 0.0246], ["Nb", 0.1199, 0.1414, 0.6091], ["O", 0.4259, 0.5629, 0.2808], ["Nb", 0.2336, 0.8986, 0.7996], ["O", 0.3932, 0.5826, 0.014], ["O", 0.2869, 0.7705, 0.9384], ["Nb", 0.8956, 0.2524, 0.7518], ["O", 0.8319, 0.8227, 0.7755], ["O", 0.6316, 0.508, 0.0427], ["O", 0.0417, 0.0409, 0.2174], ["O", 0.637, 0.2013, 0.4917], ["O", 0.8455, 0.3976, 0.6328], ["O", 0.2284, 0.9705, 0.0613], ["O", 0.3162, 0.5806, 0.473], ["O", 0.5663, 0.6565, 0.4759], ["Nb", 0.0502, 0.2003, 0.2905], ["O", 0.2606, 0.791, 0.6886], ["O", 0.2121, 0.5742, 0.2287], ["O", 0.0885, 0.8947, 0.8818], ["O", 0.4906, 0.4308, 0.5996], ["O", 0.0467, 0.2982, 0.1622], ["O", 0.7767, 0.7237, 0.0223], ["O", 0.8562, 0.4589, 0.3998], ["O", 0.6753, 0.7755, 0.2819], ["Nb", 0.2169, 0.6213, 0.0592], ["Nb", 0.2972, 0.6948, 0.3435], ["Nb", 0.532, 0.0342, 0.8499], ["O", 0.0071, 0.1275, 0.7483], ["O", 0.6425, 0.1982, 0.2125], ["O", 0.9074, 0.229, 0.3678], ["Tm", 0.2823, 0.3944, 0.2779], ["O", 0.429, 0.0235, 0.1503], ["Nb", 0.9769, 0.3945, 0.4793], ["Tm", 0.6685, 0.7566, 0.8687], ["O", 0.3369, 0.7627, 0.1658], ["O", 0.9988, 0.8662, 0.5615], ["O", 0.9984, 0.2587, 0.5827], ["O", 0.636, 0.464, 0.3649], ["O", 0.8037, 0.3803, 0.1633], ["O", 0.7339, 0.81, 0.4887], ["Tm", 0.4281, 0.2333, 0.5547], ["Nb", 0.6686, 0.0849, 0.6065], ["O", 0.2381, 0.9263, 0.3094], ["O", 0.4665, 0.3923, 0.8658], ["O", 0.5759, 0.9741, 0.3062], ["Nb", 0.4903, 0.5101, 0.4205], ["O", 0.5252, 0.872, 0.9805], ["O", 0.3903, 0.0964, 0.4281], ["O", 0.2073, 0.0212, 0.6885], ["O", 0.0332, 0.6524, 0.7545], ["O", 0.1623, 0.7332, 0.4291], ["Nb", 0.5789, 0.8435, 0.4195], ["O", 0.5683, 0.9497, 0.5464], ["O", 0.0976, 0.0842, 0.4518], ["O", 0.9284, 0.5307, 0.9998], ["O", 0.3699, 0.9844, 0.8679], ["O", 0.5142, 0.1311, 0.7084], ["O", 0.5857, 0.1147, 0.9796], ["Tm", 0.7386, 0.3056, 0.3378], ["O", 0.7995, 0.593, 0.8228], ["Nb", 0.4535, 0.5121, 0.7416], ["O", 0.4172, 0.8, 0.3907], ["Tm", 0.9553, 0.7346, 0.9176], ["O", 0.1731, 0.4781, 0.9986], ["O", 0.0421, 0.5223, 0.556], ["O", 0.1109, 0.3529, 0.3802], ["O", 0.3049, 0.5476, 0.7306], ["Nb", 0.7925, 0.5261, 0.0922], ["Nb", 0.8094, 0.8129, 0.1752], ["Tm", 0.0146, 0.3572, 0.9801], ["Nb", 0.3675, 0.8733, 0.0424], ["O", 0.9125, 0.8282, 0.2956], ["Nb", 0.0692, 0.9983, 0.044], ["O", 0.2356, 0.1954, 0.2606], ["O", 0.5477, 0.6427, 0.7779], ["O", 0.8666, 0.2567, 0.9114], ["O", 0.934, 0.8886, 0.0548], ["Nb", 0.9067, 0.5428, 0.7129], ["O", 0.9935, 0.4064, 0.7884], ["Tm", 0.755, 0.6269, 0.4115], ["O", 0.8482, 0.6536, 0.5836]]}, "notes_on_the_results": {"why_null": "Values of dielectric_dependent_pbe0_with_vibrations that aren't known to be sound are left out."}, "run_times": ["r²SCAN and HSE06 on the channel's crystal in our DFT code (8 atoms): 26 s on 16 vCPUs (Intel Xeon).", "melt and quench of the insulator on the channel with PET-MAD, 10 runs (213 atoms): 555 to 1,135 s each on 16 vCPUs (AMD EPYC, Intel Xeon).", "r²SCAN relaxation of the stack in our DFT code, 10 runs (213 atoms): 129 to 324 s each on 16 vCPUs (AMD EPYC, Intel Xeon).", "melt, quench and vibrations of the glass with PET-MAD, on its energy's gradient, 6 runs (96 atoms): 3,043 to 3,505 s each on 4 vCPUs (AMD EPYC).", "r²SCAN relaxation of the glass in our DFT code, 6 runs (96 atoms): 178 to 826 s each on 16 vCPUs (AMD EPYC, Intel Xeon).", "levels of the glass in our DFT code, once with HSE06 and twice with dielectric-dependent PBE0, 6 runs (96 atoms): 196 to 402 s each on 16 vCPUs (AMD EPYC)."]}